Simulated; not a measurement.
{"formula": "Rb4Hf3S14", "space_group": "C2/c", "property": "spin–orbit splittings at the band edges", "method": {"name": "r²SCAN with spin–orbit coupling", "program": "dft", "known_error": "In our tests on 11 semiconductors with no atom heavier than tellurium, r²SCAN's split-off energies were typically 5% under the measured ones (in Carrier and Wei, arXiv:cond-mat/0403409), while its gaps are usually too narrow, and its spin splittings have had only one test against measurement (Sakano et al., arXiv:1205.3005)."}, "notes": ["The bands, and so the gap, were made self-consistent with spin–orbit coupling, with no atom moved.", "The crystal has an inversion, which with time reversal keeps every level twofold, so no band's spins are split.", "Coordinates of k are in the reciprocal axes of the conventional cell.", "The remaining notes are on the crystal's structure and ground state.", "The gap in r²SCAN+rVV10 is typically 20 to 30% too narrow, by our tests."], "structure": {"cell": {"a": 21.517, "b": 8.192, "c": 13.322, "beta": 111.12}, "sites": [["Rb", "8f", 0.0638, 0.2417, 0.1458], ["Rb", "8f", 0.2051, 0.3196, 0.6106], ["Hf", "4e", 0, 0.7381, 0.25], ["Hf", "8f", 0.1681, 0.2494, 0.9119], ["S", "8f", 0.0428, 0.344, 0.6017], ["S", "8f", 0.0675, 0.0759, 0.9183], ["S", "8f", 0.0847, 0.4886, 0.8689], ["S", "8f", 0.098, 0.1591, 0.7035], ["S", "8f", 0.1436, 0.0584, 0.3935], ["S", "8f", 0.1702, 0.4759, 0.3313], ["S", "8f", 0.219, 0.2861, 0.1054]], "relaxed_in": "r²SCAN+rVV10", "starting_structure": "a measured one from the Crystallography Open Database"}, "values": {"r²SCAN_gap_without_the_coupling_eV": 2.19, "r²SCAN_gap_with_the_coupling_eV": 2.18, "valence_top_at": "Γ", "conduction_bottom_at": "zone-boundary point k = (0.5, 0.5, −0.5)", "valence_spin_splitting_meV": 0, "valence_spin_splitting_coefficient_α_eV_Å": 0, "conduction_spin_splitting_meV": 0, "conduction_spin_splitting_coefficient_α_eV_Å": 0}, "ground_state": {"method": "r²SCAN+rVV10", "program": "dft", "energy_above_hull_meV_per_atom": 0, "magnetic_order": "none"}, "notes_on_the_results": {"notes": ["Without the coupling, neither edge is a threefold level that lies clear of the other bands, so no split-off energy is given."]}, "run_times": {"this_property": ["r²SCAN single point (42 atoms, 12 k-points): 14 s on 16 vCPUs (AMD EPYC).", "r²SCAN single point (42 atoms, 36 k-points): 51 s on 4 vCPUs (Intel Xeon 6975P-C).", "r²SCAN single point with band energies (42 atoms, 12 k-points, bands at 43 k-points): 31 s on 16 vCPUs (AMD EPYC).", "r²SCAN single point with band energies (42 atoms, 12 k-points, bands at 28 k-points): 3 s on one H100 GPU.", "r²SCAN+SOC single point with band energies (42 atoms, 12 k-points, with a search for the band edges over many further k-points): 2.1 min on 16 vCPUs (Intel Xeon).", "Together these used 50 vCPU-minutes and 3 s of an H100."]}}